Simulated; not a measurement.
{"conductor": "MoSi2 (C11b)", "boundary": "(334)[1-10] symmetric tilt boundary", "disorientation_deg": 42, "series": ["The resistance of grain boundaries in MoSi2 (C11b): symmetric tilt about [1-10]", "The resistance of grain boundaries in MoSi2 (C11b): twins by 180° about the boundary's normal", "The resistance of the (334)[1-10] symmetric tilt boundary in C11b conductors"], "method": "Landauer transmission at zero bias between two semi-infinite perfect crystals, from plane-wave PAW DFT in our DFT code, in r²SCAN, PBEsol and LAK (the meta-GGA of Lebeda, Aschebrock and Kümmel), all on one structure. The junction's potential comes from a slab of 291 atoms, with about 25 Å or more of each crystal, k-points that span 57 Å or more, Fermi–Dirac occupations at 300 K and no search for lower electronic states. Each crystal's potential comes from a bulk run of its own. The plane waves fade out smoothly around 450 eV in r²SCAN, 300 eV in PBEsol and 570 eV in LAK. The conductance per area, G, is averaged over the electrons' energies at 300 K, with the atoms at rest, and is summed over 997 inequivalent k-points in r²SCAN, which the program refined. With G₁ and G₂ the perfect crystals' ballistic conductances, the specific resistance is 1/G − (1/G₁ + 1/G₂)/2, a formula that takes the arriving electrons' directions to be randomised. 1 fΩ m² is 10⁻¹⁵ Ω m². In r²SCAN, PBEsol and LAK we left out the program's second self-consistent run, at 300 K and on refined k-points.", "structure_found_by": "The clean boundary is flat, ordered and at 0 K. 2,824 trials on interatomic potentials, ranked by the learned potential PET-MAD, proposed its forms, at the crystal's own composition. r²SCAN relaxed the best in a periodic bicrystal, whose boundaries are about 12 Å apart, and this is the lowest that ended soundly, or the simplest that ties with it. It was then set between two perfect crystals at r²SCAN's lattice, which were held at the offset of that bicrystal's grains, and r²SCAN relaxed the 18 Å between them again, in a slab with about 7 Å or more of each.", "tests": "On 15 ordered grain boundaries in 11 conductors, 25 Å of each crystal in the slab changed the resistance by at most 0.5%. Relaxing a region about 10 Å thicker around each of those boundaries changed its resistance by at most 2%. As a second code, SIESTA with TBtrans repeated 200 of our smaller ordered boundaries in PBEsol, on the same structures and by the same formula. Of those, 95 had a guest, and 183 were drawn at random. It gave no result on 2 more. Our DFT code's whole resistance differed from SIESTA's by a median 1.3%, and by at most 20%.", "lab_check": "We found no usable measurement of the resistance of a boundary or fault in such a compound. On elemental metals' clean boundaries this method missed its lab check, as in earlier studies, since real polycrystals resisted up to several times as much.", "doubts": ["Some of these results are doubtful; see the notes after them."], "results": {"r²SCAN": {"specific_resistance_fOhm_m2": 18.4, "conductance_per_fOhm_m2": 0.03793, "perfect_crystal's_ballistic_conductance_per_fOhm_m2": 0.125, "percent_of_channels_reflected": 69.7, "program's_estimate_of_the_k_sum's_error_in_the_conductance_percent": 0.9}, "PBEsol": {"specific_resistance_fOhm_m2": 17.5, "conductance_per_fOhm_m2": 0.0404, "perfect_crystal's_ballistic_conductance_per_fOhm_m2": 0.137, "percent_of_channels_reflected": 70.6, "program's_estimate_of_the_k_sum's_error_in_the_conductance_percent": 0.9}, "LAK": {"specific_resistance_fOhm_m2": 19.5, "conductance_per_fOhm_m2": 0.03517, "perfect_crystal's_ballistic_conductance_per_fOhm_m2": 0.112, "percent_of_channels_reflected": 68.7, "program's_estimate_of_the_k_sum's_error_in_the_conductance_percent": 0.8}}, "range_across_methods_as_percent_of_their_mean": 11.2, "resistivity_that_one_such_boundary_across_a_line_every_10_nm_would_add_uOhm_cm": {"r²SCAN": 184, "PBEsol": 175, "LAK": 195}, "copper_calculated_likewise": {"boundary": "Σ5 (210)[001] symmetric tilt boundary", "specific_resistance_fOhm_m2": {"r²SCAN": 0.142, "PBEsol": 0.14, "LAK": 0.146}, "this_boundary's_over_that": {"r²SCAN": 130, "PBEsol": 120, "LAK": 130}}, "the_boundary": {"about": "In r²SCAN, for the clean boundary in the periodic bicrystal. A bond joins unlike atoms within 3.28 Å. An atom is disturbed if its neighbours lie, as a root mean square, over a tenth of the shortest bond from their places in either grain.", "lattice_constants_A": [3.202, 3.202, 7.818], "energy_J_m2": 2.144, "excess_volume_A3_per_A2": 0.39, "repeat's_area_A2": 56.9, "the_boundary's_plane_is": "no mirror or glide plane", "disturbed_atoms_per_nm2": 40.4, "net_bonds_missing_per_nm2": 14.1, "shortest_distances_A": {"bicrystal": {"Mo–Mo": 2.7, "Mo–Si": 2.39, "Si–Si": 2.37}, "bulk": {"Mo–Mo": 3.2, "Mo–Si": 2.6, "Si–Si": 2.58}}}, "its_electrons": {"method": "r²SCAN", "percent_reflected_at_0.15_eV_below_the_Fermi_level_at_it_and_0.15_eV_above": [65, 70, 74], "least_and_most_Bader_charge_e": {"between_the_crystals": {"Si": [-0.2, -0.01], "Mo": [0.06, 0.3]}, "in_the_lower_crystal": {"Mo": 0.15, "Si": -0.08}}}, "structure": {"repeat_in_the_plane_A": [[4.528, 0.0, 0.0], [2.264, 12.571, 0.0]], "lower_crystal": {"fills_the_heights_below_A": 3.077, "vectors_A": [[-4.528, 0.0, 0.0], [2.264, -12.571, 0.0], [0.0, 4.4622, 0.704]], "atoms_A": [["Mo", 5.099, 11.589, 6.245], ["Si", 5.099, 9.143, 7.19], ["Si", 5.099, 6.741, 8.117]]}, "atoms_between_A": [["Si", 0.571, 0.644, 3.191], ["Mo", 2.835, 6.306, 3.426], ["Si", 5.099, 11.973, 3.669], ["Si", 5.098, 5.101, 3.892], ["Mo", 2.835, 10.771, 4.131], ["Si", 2.836, 3.863, 4.381], ["Si", 5.099, 9.569, 4.587], ["Mo", 0.571, 2.654, 4.834], ["Si", 2.835, 8.321, 5.075], ["Si", 2.835, 1.456, 5.309], ["Mo", 5.098, 7.12, 5.529], ["Si", 0.57, 0.214, 5.79], ["Si", 2.834, 5.913, 6.003], ["Mo", 5.098, 11.584, 6.245], ["Si", 5.098, 4.674, 6.508], ["Si", 2.836, 10.379, 6.704], ["Mo", 2.835, 3.464, 6.936], ["Si", 5.097, 9.128, 7.154], ["Si", 0.574, 2.275, 7.414], ["Mo", 2.834, 7.94, 7.641], ["Si", 2.839, 1.048, 7.926], ["Si", 5.092, 6.708, 8.116], ["Mo", 2.837, 12.397, 8.379], ["Si", 2.83, 5.482, 8.594], ["Si", 5.106, 11.184, 8.793], ["Mo", 5.087, 4.281, 9.009], ["Si", 2.826, 9.944, 9.321], ["Si", 2.842, 3.113, 9.602], ["Mo", 5.107, 8.738, 9.707], ["Si", 0.562, 1.858, 9.971], ["Si", 2.822, 7.507, 10.231], ["Mo", 2.812, 0.638, 10.489], ["Si", 5.132, 6.192, 10.743], ["Si", 2.854, 12.079, 10.979], ["Mo", 2.839, 5.109, 11.138], ["Si", 4.936, 10.735, 11.257], ["Mo", 2.839, 9.472, 11.947], ["Si", 2.565, 2.581, 12.084], ["Si", 5.114, 8.361, 12.084], ["Si", 1.264, 4.47, 12.912], ["Mo", 6.21, 11.636, 13.087], ["Si", 3.952, 5.936, 13.187], ["Si", 1.711, 0.207, 13.215], ["Mo", 1.687, 6.975, 13.692], ["Si", 3.976, 1.39, 13.977], ["Si", 3.899, 8.306, 14.146], ["Mo", 1.701, 2.582, 14.464], ["Si", 6.19, 9.532, 14.521], ["Si", 3.969, 3.78, 14.888], ["Mo", 3.95, 10.698, 15.084], ["Si", 1.724, 5.018, 15.357], ["Si", 6.207, 11.925, 15.569], ["Mo", 3.976, 6.241, 15.764], ["Si", 1.682, 0.56, 16.021], ["Si", 1.697, 7.46, 16.227], ["Mo", 3.952, 1.802, 16.526], ["Si", 3.964, 8.708, 16.712], ["Si", 1.691, 2.988, 17.001], ["Mo", 6.22, 9.893, 17.189], ["Si", 3.962, 4.241, 17.45], ["Si", 3.95, 11.097, 17.627], ["Mo", 1.695, 5.443, 17.914], ["Si", 6.22, 12.338, 18.146], ["Si", 3.957, 6.642, 18.361], ["Mo", 1.692, 0.969, 18.619], ["Si", 1.696, 7.883, 18.84], ["Si", 3.956, 2.176, 19.088], ["Mo", 3.959, 9.083, 19.301], ["Si", 1.694, 3.422, 19.563], ["Si", 6.222, 10.287, 19.761], ["Mo", 3.958, 4.625, 20.019], ["Si", 3.957, 11.525, 20.253], ["Si", 1.694, 5.833, 20.481], ["Mo", 3.956, 0.16, 20.724], ["Si", 3.958, 7.07, 20.962], ["Si", 1.692, 1.364, 21.186], ["Mo", 1.694, 8.274, 21.418]], "upper_crystal": {"fills_the_heights_above_A": 21.544, "vectors_A": [[4.528, 0.0, 0.0], [-2.264, 12.571, 0.0], [0.0, -4.4622, 0.704]], "atoms_A": [["Mo", 1.693, 0.982, 18.607], ["Si", 1.693, 3.428, 19.552], ["Si", 1.693, 5.83, 20.479]]}}, "notes_on_the_results": {"doubts": ["In r²SCAN, PBEsol and LAK: a crystal has few channels. ", "In the transmission's longer slab r²SCAN leaves a force of 0.11 eV/Å on a relaxed atom."]}, "run_times": ["r²SCAN relaxation between two leads, in our DFT code (137 atoms): 17 s on one H200.", "r²SCAN transmission in our DFT code (291 atoms): 695 s on one H100.", "PBEsol transmission in our DFT code (291 atoms): 603 s on one H100.", "LAK transmission in our DFT code (291 atoms): 775 s on one H100."]}